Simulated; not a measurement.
{"formula": "Sm2ThS5", "space_group": "Pnma", "property": "electric field gradients and quadrupole couplings", "method": {"name": "r²SCAN", "program": "our DFT code", "known_error": "In our tests on 74 crystals, 83 quadrupole couplings of various elements lay typically 10% from the measured ones, and within 25% four times in five, though small ones can be far off."}, "notes": ["The gradients are for atoms at rest. Vzz is the tensor's principal value of largest size. A coupling is the size of eQVzz/h, for the isotope's tabulated quadrupole moment Q (Stone, IAEA, INDC(NDS)-0833, 2021). A site's number counts its element's sites in the structure's order.", "Spin–orbit coupling is left out, which can move the gradients at and beside Th. In our tests it moved some heavy elements' by next to nothing, and Bi's in Bi₂Se₃ by over half.", "We haven't compared a gradient at Th with measurement, so the known error doesn't cover it.", "Any hyperfine field from the 4f moments of Sm is left out.", "The remaining notes are on the crystal's structure and ground state.", "Sm is calculated as trivalent, with its 4f electrons held in the core, so their moment and levels are left out. Its PAW file is pslibrary's, regenerated with an added f projector that was set by agreement with VASP.", "Sm's empty 4f level may really lie below the conduction band, and narrow the gap.", "The gap in r²SCAN is typically 20 to 30% too narrow, by our tests.", "The ground state's values with spin–orbit coupling are our DFT code's without it, plus the changes that VASP finds in r²SCAN, since our DFT code can't add it with our PAW files that hold 4f electrons in the core."], "caution": "Some of these results are doubtful; see the notes after them.", "structure": {"cell": {"a": 12.027, "b": 8.163, "c": 7.53}, "sites": [["Sm", "8d", 0.1791, 0.0013, 0.0139], ["Th", "4c", 0.4911, 0.25, 0.0777], ["S", "4c", 0.2179, 0.25, 0.2958], ["S", "4c", 0.3145, 0.25, 0.8246], ["S", "4c", 0.4993, 0.25, 0.4613], ["S", "8d", 0.1034, 0.0435, 0.6603]], "relaxed_in": "r²SCAN", "starting_structure": "a calculated one from the Materials Project"}, "values": {"sites": {"Sm": {"Vzz_1e21_V_per_m2": null}, "Th": {"Vzz_1e21_V_per_m2": 15.8, "asymmetry": 0.26, "isotope": "229Th", "quadrupole_coupling_size_MHz": 1189, "highest_NQR_line_MHz": 352}, "S1": {"Vzz_1e21_V_per_m2": 2.93, "asymmetry": 0.93, "Vzz_axis": "along b", "isotope": "33S", "quadrupole_coupling_size_MHz": 4.91, "highest_NQR_line_MHz": 2.79}, "S2": {"Vzz_1e21_V_per_m2": -4.03, "asymmetry": 0.18, "Vzz_axis": "at 18° to its shortest bond (to Th)", "isotope": "33S", "quadrupole_coupling_size_MHz": 6.76, "highest_NQR_line_MHz": 3.4}, "S3": {"Vzz_1e21_V_per_m2": -4.35, "asymmetry": 0.35, "Vzz_axis": "towards a neighbouring Th", "isotope": "33S", "quadrupole_coupling_size_MHz": 7.3, "highest_NQR_line_MHz": 3.72}, "S4": {"Vzz_1e21_V_per_m2": -3.13, "asymmetry": 0.28, "Vzz_axis": "towards a neighbouring Th", "isotope": "33S", "quadrupole_coupling_size_MHz": 5.25, "highest_NQR_line_MHz": 2.66}}}, "ground_state": {"method": "r²SCAN", "program": "our DFT code", "energy_above_hull_meV_per_atom": 9, "magnetic_order_without_4f_moments": "none"}, "notes_on_the_results": {"notes": ["In 10²¹ V/m², Vzz comes out as +7.67 (asymmetry 0.97) at Sm. That isn't given as a value, since the 4f electrons are frozen as a round shell, which leaves out their own gradient.", "By Löwdin's projections, S2's p orbital along the axis of Vzz holds 1.60 electrons, and the two across it 1.58 each on average; S3's p orbital along the axis of Vzz holds 1.62 electrons, and the two across it 1.58 each on average; S4's p orbital along the axis of Vzz holds 1.56 electrons, and the two across it 1.55 each on average. These counts move charge from anions to cations, so they compare only between sites with like neighbours, and to about 0.03 electron. In our tests an imbalance of under 0.2 electron followed the gradient poorly.", "Where the asymmetry is near 1, Vzz's sign and axis say little."]}, "run_times": {"this_property": ["Our DFT code, r²SCAN single point with electric field gradients (32 atoms, 75 k-points): 18 s on 16 vCPUs (AMD EPYC).", "Our DFT code, r²SCAN single point (32 atoms, 75 k-points): 23 s on 16 vCPUs (AMD EPYC).", "Together these used 11 vCPU-minutes."]}}